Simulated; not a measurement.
{"formula": "BeAl2O4", "space_group": "Pnma", "property": "relaxed structure and ground state", "method": {"name": "LAK", "program": "VASP 6.6.1", "in_general": "The crystal is relaxed with density functional theory in VASP, a plane-wave PAW code, using LAK, a meta-GGA functional, with spin. DFT starts from a learned potential's guess (PET-MAD or PET-OMat) where that lies near the starting structure, and from the starting structure too where the guess goes far. A few collinear magnetic orders are tried wherever a moment survives, and the relaxation keeps the starting symmetry unless such an order lowers it. All this is at 0 K, for perfectly ordered crystals, without zero-point energy, spin–orbit coupling, a Hubbard U or long-range dispersion forces. VASP gives the energies, forces and stresses, and our own optimiser moves the atoms and the cell, with the stress corrected for the finite cutoff."}, "values": {"volume_Å3_per_atom": 8.2, "density_g_per_cm3": 3.67, "formation_energy_eV_per_atom": -3.19, "band_gap_eV": 7.61, "least_direct_gap_eV": 7.61, "magnetic_order": "none"}, "structure": {"cell": {"a": 9.434, "b": 5.489, "c": 4.433}, "sites": [["Be", "4c", 0.0928, 0.25, 0.4336], ["Al", "4a", 0, 0, 0], ["Al", "4c", 0.2726, 0.25, 0.995], ["O", "4c", 0.0903, 0.25, 0.787], ["O", "4c", 0.4333, 0.25, 0.2415], ["O", "8d", 0.1632, 0.0158, 0.2568]], "relaxed_in": "LAK", "starting_structure": "a measured one from the Crystallography Open Database", "before_relaxation": {"space_group": "Pnma", "cell": {"a": 9.396, "b": 5.471, "c": 4.424}, "sites": [["Be", "4c", 0.0929, 0.25, 0.4333], ["Al", "4a", 0, 0, 0], ["Al", "4c", 0.2731, 0.25, 0.9949], ["O", "4c", 0.0901, 0.25, 0.7874], ["O", "4c", 0.433, 0.25, 0.2422], ["O", "8d", 0.1631, 0.0154, 0.2568]]}}, "measured": ["Measured at 298 K: a = 9.396 Å, b = 5.471 Å and c = 4.424 Å (Hazen and Finger, Physics and Chemistry of Minerals, 1987; COD 9005861). The relaxed volume is 0.9% larger. In the measured cell, the relaxed fractional coordinates put every atom within 0.01 Å of its measured place."], "notes_on_the_results": {"notes": ["Relaxed BeAl₂O₄: space group Pnma, 28 atoms in the primitive cell, 8.20 Å³ per atom, 3.67 g/cm³", "Neighbours: Be has 4 O (1 at 1.57, 2 at 1.65 and 1 at 1.69 Å) [BeO₄ tetrahedron, angles 98 to 119°]. Al1 has 6 O (2 at 1.87, 2 at 1.90 and 2 at 1.92 Å) [AlO₆ octahedron, angles 83 to 97°]. Al2 has 6 O at 1.87 to 2.02 Å [AlO₆ octahedron, angles 79 to 100°]. O1 has 1 Be at 1.57 Å and 3 Al (2 at 1.87 and 1 at 1.95 Å). O2 has 1 Be at 1.69 Å and 3 Al (1 at 1.87 and 2 at 1.90 Å). O3 has 1 Be at 1.65 Å and 3 Al (1 at 1.90, 1 at 1.92 and 1 at 2.02 Å). The shortest Be–Al distance is 2.52 Å, Al–Al 2.74 Å and Be–Be 3.31 Å.", "Formation energy: −3.190 eV per atom, from hcp Be (space group P6_3/mmc), fcc Al (space group Fm-3m) and O₂ molecules.", "Magnetism: no moments survive from a start with parallel spins.", "Band gap (LAK): 7.61 eV, direct, at Γ."]}, "run_times": {"this_calculation": ["VASP, LAK single point, 2 runs (28 atoms): 4.2 min (24 k-points, spin-polarised, light settings) and 6.2 min (80 k-points) on 4 vCPUs (Intel Xeon).", "The learned potential PET-OMat, finite-difference Hessian to precondition DFT's relaxation (28 atoms): 14 s on 4 vCPUs (AMD EPYC).", "VASP, LAK relaxation (28 atoms, 24 k-points, 3 steps): 3.1 min on 16 vCPUs (AMD EPYC).", "VASP, LAK single point with band energies (28 atoms, 48 k-points, bands at 90 k-points): 5.5 min on 16 vCPUs (Intel Xeon).", "Together these used 3.0 vCPU-hours."]}}